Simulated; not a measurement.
{"formula": "Sm2NBr2Cl", "space_group": "C2/m", "property": "electric field gradients and quadrupole couplings", "method": {"name": "r²SCAN+rVV10", "program": "our DFT code", "known_error": "In our tests on 74 crystals, 83 quadrupole couplings of various elements lay typically 10% from the measured ones, and within 25% four times in five, though small ones can be far off."}, "notes": ["The gradients are for atoms at rest. Vzz is the tensor's principal value of largest size. A coupling is the size of eQVzz/h, for the isotope's tabulated quadrupole moment Q (Stone, IAEA, INDC(NDS)-0833, 2021). A site's number counts its element's sites in the structure's order.", "Any hyperfine field from the 4f moments of Sm is left out.", "The remaining notes are on the crystal's structure and ground state.", "Sm is calculated as trivalent, with its 4f electrons held in the core, so their moment and levels are left out. Its PAW file is pslibrary's, regenerated with an added f projector that was set by agreement with VASP.", "Sm's empty 4f level may really lie below the conduction band, and narrow the gap.", "The gap in r²SCAN+rVV10 is usually too narrow, unless a real 4f level lies inside it."], "caution": "Some of these results are doubtful; see the notes after them.", "structure": {"cell": {"a": 15.895, "b": 3.963, "c": 10.682, "beta": 117.89}, "sites": [["Sm", "4i", 0.0896, 0, 0.4511], ["Sm", "4i", 0.3655, 0, 0.2117], ["N", "4i", 0.0735, 0, 0.6546], ["Br", "4i", 0.1573, 0, 0.0212], ["Br", "4i", 0.4427, 0, 0.7691], ["Cl", "4i", 0.2772, 0, 0.392]], "relaxed_in": "r²SCAN+rVV10", "starting_structure": "a calculated one from the Open Quantum Materials Database"}, "values": {"sites": {"Sm1": {"Vzz_1e21_V_per_m2": null}, "Sm2": {"Vzz_1e21_V_per_m2": null}, "N": {"Vzz_1e21_V_per_m2": 1.78, "asymmetry": 0.23, "isotope": "14N", "quadrupole_coupling_size_MHz": 0.88, "highest_NQR_line_MHz": 0.711}, "Br1": {"Vzz_1e21_V_per_m2": -4.68, "asymmetry": 0.74, "isotope": "79Br", "quadrupole_coupling_size_MHz": 34.9, "highest_NQR_line_MHz": 19.0}, "Br2": {"Vzz_1e21_V_per_m2": 7.87, "asymmetry": 0.35, "isotope": "79Br", "quadrupole_coupling_size_MHz": 58.7, "highest_NQR_line_MHz": 30.0}, "Cl": {"Vzz_1e21_V_per_m2": 3.58, "asymmetry": 0.15, "Vzz_axis": "at 55° to its shortest bond (to Sm)", "isotope": "35Cl", "quadrupole_coupling_size_MHz": 7.08, "highest_NQR_line_MHz": 3.55}}}, "ground_state": {"method": "r²SCAN+rVV10", "program": "our DFT code", "energy_above_hull_meV_per_atom": 8, "magnetic_order_without_4f_moments": "none"}, "notes_on_the_results": {"notes": ["In 10²¹ V/m², Vzz comes out as +17.7 (asymmetry 0.60) at Sm1 and −14.1 (asymmetry 0.85) at Sm2. That isn't given as a value, since the 4f electrons are frozen as a round shell, which leaves out their own gradient.", "By Löwdin's projections, Cl's p orbital along the axis of Vzz holds 1.78 electrons, and the two across it 1.82 each on average. These counts move charge from anions to cations, so they compare only between sites with like neighbours, and to about 0.03 electron. In our tests an imbalance of under 0.2 electron followed the gradient poorly.", "Where the asymmetry is near 1, Vzz's sign and axis say little.", "The remaining notes are on the crystal's structure and ground state.", "The crystal's strongest bonds, judged by their lengths, formed layers before its relaxation, and now form a three-dimensional network."]}, "run_times": {"this_property": ["Our DFT code, r²SCAN+rVV10 single point with electric field gradients (12 atoms, 144 k-points): 15 s on 16 vCPUs (Intel Xeon).", "Our DFT code, r²SCAN+rVV10 single point (12 atoms, 144 k-points): 18 s on 16 vCPUs (Intel Xeon).", "Together these used 8.8 vCPU-minutes."]}}